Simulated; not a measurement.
{"formula": "CaV2O6", "space_group": "C2/m", "property": "lattice thermal conductivity", "of": {"temperature_K": 600}, "method": {"name": "the phonons' Boltzmann equation with three-phonon, four-phonon and isotope scattering, and wave-like tunnelling between branches, on forces from r²SCAN", "program": "The DFT code, phono3py 4.13 and FourPhonon 1.3, with our own scripts for the force constants", "known_error": "In our tests near 300 K, some in PBEsol, crystals that were too anharmonic for this method or had imaginary modes came out at 0.3 to 4 times the measured value."}, "notes": ["The crystal is taken as perfectly ordered, and any mixing of its elements on one kind of site, as in a solid solution, would usually lower the conductivity, and greatly if their masses differ widely.", "Wavevectors q are in the reciprocal axes of the conventional cell.", "The remaining notes are on the crystal's structure and ground state.", "In our tests on thirteen oxides of pentavalent V, the gap in r²SCAN was from 13% narrower than the measured one to 30% wider, and more often wider."], "caution": "Some of these results are doubtful; see the notes after them.", "structure": {"cell": {"a": 10.114, "b": 3.636, "c": 7.132, "beta": 103.49}, "sites": [["Ca", "2a", 0, 0, 0], ["V", "4i", 0.2363, 0, 0.6712], ["O", "4i", 0.0903, 0, 0.7284], ["O", "4i", 0.246, 0, 0.3964], ["O", "4i", 0.3601, 0, 0.8739]], "relaxed_in": "r²SCAN", "starting_structure": "a calculated one from the Materials Project"}, "values": {"conductivity_W_per_m_K": null}, "ground_state": {"method": "r²SCAN", "program": "dft", "energy_above_hull_meV_per_atom": 0, "magnetic_order": "none"}, "notes_on_the_results": {"notes": ["The conductivity isn't settled, since at 600 K the calculated widths of its phonons are on average 8.6% of their frequencies, and we trust this perturbation theory only up to 8%. Without four-phonon scattering, whose calculated rates are unsure once they are so high, the mean width would be 5.3%. The fitted force constants give no imaginary phonon.", "The solution itself came to 2.29 W/(m K), as a mean over directions. That and the figures below may be far off, and count as no values. In our tests, crystals that were too anharmonic mostly came out at 0.4 to 0.9 times their measured conductivities, but CuI at 4 times. The force constants were fitted to the forces in 158 randomly displaced supercells, with Born charges found by perturbation theory with r²SCAN.", "By direction, the solution came to 1.32 W/(m K) along a, 3.66 along b and 1.99 along c, and its principal values are 1.21, 2.01 and 3.66. The lowest lies 8° from the normal to b and c.", "The heat capacity is 2.64 MJ/(m³ K). In displacements as large as classical thermal motion's, the cubic forces are 21% of the harmonic ones. The strongest bonds set that figure, which says little of a loosely held atom. Over all the modes, most of which carry little heat, the phonons' widths are on average 8.6% of their frequencies, and would be 5.3% without four-phonon scattering. Four-phonon collisions make 32% of the scattering of those that carry the heat.", "Half of the heat is carried by phonons below 98 cm⁻¹, and nine tenths below 631, in a spectrum that reaches 1047. Half is carried by free paths of over 1.6 nm, in modes that hold 3.7% of the heat capacity. Half is carried by phonons that are faster than 3.4 km/s, and half by those that live longer than 0.47 ps. These medians follow whichever modes still carry the heat, so more scattering can raise them. Those figures are of the mean over directions. In the worst one, half of the heat is carried by modes that hold 0.80% of the heat capacity, and the carriers' median speed that way is 2.0 km/s and their median lifetime 0.70 ps. In the best, those are 4.0%, 3.3 km/s and 0.36 ps.", "By frequency, in steps of 100 cm⁻¹ from zero, the shares of the heat are 50, 14, 11, 7, 1, 5, 5 and 2%, with 5% above 800. By branch, counted from the lowest at each wavevector, the first 6 carry 15, 23, 12, 3, 2 and 3%, and the other 21 together 41%.", "These are the 8 modes with the largest shares of the heat on this mesh of 1,050 wavevectors, each with its number of equivalent wavevectors, its frequency, speed and lifetime, and their joint share: branch 2 at q = (1/5, 0, 0), ×2, 21 cm⁻¹, 4.1 km/s, 20 ps, 2.4%; branch 2 at q = (0, 0, 1/7), ×2, 30 cm⁻¹, 4.5 km/s, 12 ps, 1.8%; branch 2 at q = (1/5, 0, −1/7), ×2, 20 cm⁻¹, 3.2 km/s, 25 ps, 1.8%; branch 2 at q = (0, 1/15, 0), ×2, 29 cm⁻¹, 4.8 km/s, 12 ps, 1.7%; branch 2 at q = (1/5, 1/15, 0), ×4, 30 cm⁻¹, 4.5 km/s, 6.8 ps, 1.7%; branch 3 at q = (1/5, 0, 0), ×2, 22 cm⁻¹, 5.1 km/s, 8.9 ps, 1.6%; branch 2 at q = (0, 1/15, 1/7), ×4, 34 cm⁻¹, 4.5 km/s, 6.5 ps, 1.5%; branch 3 at q = (0, 0, 1/7), ×2, 35 cm⁻¹, 5.4 km/s, 5.0 ps, 1.1%. The modes nearest Γ also stand for the longer waves that the mesh misses, so their shares, and those of the lowest frequencies, depend on the mesh. The four-phonon rates are sampled at random, so the lifetime and share of a mode that is scattered mostly that way can be far off.", "It would be 51% higher without four-phonon scattering, the same with one isotope of each element, and the same by relaxation times, which treat every collision as resisting the flow. Tunnelling between modes gives 28% of it, or 0.65 W/(m K), which is left out of the shares of the heat above. Tunnelling isn't calculated again for any figure in grains, with one isotope or without four-phonon scattering. Our own correction for the longest sound waves, which phono3py's mesh samples poorly, gives 7% of the conductivity. In grains of 100 nm, whose walls scatter every phonon, it is 2.13 W/(m K), or 93% as much.", "At 600 K its phonons are strongly damped. Heat then also shifts their frequencies, which is left out, and can change the value by a third or more.", "A separate calculation of its harmonic spectrum, by frozen waves, found no imaginary mode at its own wavevectors.", "The remaining notes are on the crystal's structure and ground state.", "Only estimates put some other structures of this formula higher, so one may still be lower. They rest partly on a stored DFT result in the DFT code's r²SCAN, and partly on a structure that a learned potential relaxed, and DFT didn't."]}, "run_times": {"this_property": ["Drawing of randomly displaced supercells: 1 s on 4 vCPUs (AMD EPYC).", "r²SCAN single point, 160 runs: from 11 s (27 atoms, 2×2×2 k-mesh) to 76 s (45 atoms, 8 k-points) on 4 vCPUs, summing to 77 min.", "r²SCAN single point, 2 runs (45 atoms, 12 k-points): 12 to 13 s each on 16 vCPUs (AMD EPYC).", "r²SCAN DFPT permittivity and Born charges with their ground state (9 atoms, 100 k-points): 2.3 min on 16 vCPUs (Intel Xeon).", "phono3py and FourPhonon, phonon Boltzmann transport with three-phonon scattering and randomly sampled four-phonon processes, after a fit of force constants to given forces (9 atoms, 1,050 three-phonon q-points): 4.5 min on 16 vCPUs (AMD EPYC).", "Together these used 7.1 vCPU-hours."]}}